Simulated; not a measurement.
{"formula": "Be4Si2O7(OH)2", "space_group": "Cmc2_1", "property": "the elastic constants, and the bulk, shear and Young's moduli", "method": {"name": "small strains, starting from the crystal as relaxed in PBEsol", "program": "our DFT code", "run_in": "PBEsol", "as_run": ["Our DFT code strained the relaxed crystal, in PBEsol."], "by_quantity": ["bulk modulus: PBEsol, Hill's mean"], "in_general": "The cell is strained slightly along each independent direction, its atoms are relaxed, and the elastic constants are read from the stresses, in the ground state's own method and magnetic order. The moduli are Hill's means for a dense polycrystal at 0 K. They say how a perfect crystal gives at first, and nothing of when it yields or breaks. Our DFT code, VASP or ABINIT gives the forces and stresses, and our own scripts fit the constants to them. Outside our DFT code they also relax the atoms, and they correct VASP's stress for its cutoff."}, "notes": ["Our DFT code strained the relaxed crystal, in PBEsol."], "structure": {"cell": {"a": 8.71, "b": 15.187, "c": 4.569}, "sites": [["Be", "8b", 0.1715, 0.0538, 0], ["Be", "8b", 0.1728, 0.279, 0.4944], ["H", "4a", 0, 0.1363, 0.7905], ["H", "4a", 0, 0.1972, 0.2775], ["Si", "8b", 0.1748, 0.3863, 0.9962], ["O", "4a", 0, 0.0921, 0.9468], ["O", "4a", 0, 0.2414, 0.4346], ["O", "4a", 0, 0.4177, 0.9318], ["O", "8b", 0.2056, 0.2902, 0.8443], ["O", "8b", 0.2066, 0.0425, 0.3499], ["O", "8b", 0.2086, 0.3757, 0.3463]], "relaxed_in": "PBEsol", "starting_structure": "a measured one from the Crystallography Open Database"}, "values": {"bulk_modulus_in_GPa": 66, "shear_modulus_in_GPa": 73, "Young's_modulus_in_GPa": 161}, "notes_on_the_results": {"notes": ["Elastic constants in GPa (atoms relaxed under strains of about 1%, x along a and y in the plane of a and b): C₁₁ = 207, C₁₂ = 2.9, C₁₃ = 21.4, C₂₂ = 127, C₂₃ = 7.4, C₃₃ = 219, C₄₄ = 87.4, C₅₅ = 55.5, C₆₆ = 60.4.", "A polycrystal, by Hill's mean: bulk modulus 66.0 GPa, shear modulus 73.3 GPa, Young's modulus 161 GPa, Poisson's ratio 0.09."]}, "run_times": {"this_calculation": ["Our DFT code, PBEsol relaxation in a fixed cell for the elastic constants, 7 runs (34 atoms, 64 k-points): from 5 s (1 step) to 23 s (6 steps) on 16 vCPUs, summing to 1.7 min."]}}